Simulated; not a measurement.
{"formula": "Rb2MnCr2Se6", "space_group": "C2/m", "property": "Bader charges", "method": {"name": "r²SCAN+rVV10, with Bader's analysis of the density", "program": "our DFT code", "known_error": "In our tests on over 100 crystals, our DFT code's and VASP's mean charges of an element differed by 0.01 e in the median, and by about 0.3 e at most, in perchlorates, where our DFT code's match a calculation with all the electrons."}, "notes": ["A Bader charge is not an oxidation state: in a salt it's usually smaller, and in an alloy it also counts how the atoms share the space.", "Our own script averages the atoms' charges, and gives any maximum of the density on a bond between two like atoms of a non-metal or metalloid to those atoms.", "The remaining notes are on the crystal's structure and ground state.", "Without a U, the gap in r²SCAN+rVV10 of a compound with moments on an open d shell can be several times too narrow.", "r²SCAN+rVV10 can choose the wrong magnetic order, or give one to a crystal that really has none."], "caution": "The crystal's structure or ground state is in some doubt; see the notes after the results.", "values": {"mean_charges_e": {"Rb": 0.8, "Mn": 1.2, "Cr": 1.28, "Se": -0.89}, "mean_basin_volumes_Å3": {"Rb": 28.0, "Mn": 10.5, "Cr": 10.7, "Se": 31.2}}, "structure": {"cell": {"a": 6.423, "b": 11.119, "c": 8.195, "beta": 105.41}, "sites": [["Rb", "4g", 0, 0.168, 0], ["Mn", "2c", 0, 0, 0.5], ["Cr", "4h", 0, 0.3324, 0.5], ["Se", "4i", 0.2739, 0, 0.3283], ["Se", "8j", 0.2243, 0.1631, 0.6717]], "relaxed_in": "r²SCAN+rVV10", "starting_structure": "a calculated one from the Alexandria database"}, "ground_state": {"method": "r²SCAN+rVV10", "program": "our DFT code", "energy_above_hull_meV_per_atom": 6, "magnetic_order": "ferromagnetic", "kind_of_order_is_decided_in_this_method": false}, "notes_on_the_results": {"notes": ["The basins leave out 3% of the cell, where the density is under 0.001 electrons per bohr³.", "The remaining notes are on the crystal's structure and ground state.", "The magnetic order is undecided, since the lowest states are too close to rank with confidence.", "The gap depends on the order: in r²SCAN+rVV10 and on the same k-points, another state, with opposed spins and no net moment, has a gap that is 0.11 eV wider."]}, "run_times": {"this_property": ["Our DFT code, r²SCAN+rVV10 single point with Bader charges (11 atoms, 192 k-points, spin-polarised): 48 s on 16 vCPUs (AMD EPYC)."]}}